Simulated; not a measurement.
{"formula": "CsNaOsO4", "space_group": "I-4", "property": "refractive index and optical absorption", "method": {"name": "r²SCAN by independent particles, moved to HSE06's gap, without excitons, local fields, phonons or spin–orbit coupling", "program": "dft", "known_error": "In our tests on 54 crystals with direct gaps over 1.2 eV, it missed the refractive index measured below the gap by 3% on average, while Abbe numbers were about a quarter too high, and absorption near the edge was often only half the measured."}, "notes": ["If p, d or f levels of Os form a band edge, spin–orbit coupling mixes them, which can brighten a weak or forbidden transition, though not one that parity forbids.", "If this gap lies between the filled and the empty d levels of Os, excitations within that shell can absorb light far below it.", "The onsets share the error of HSE06's gap. In our tests on 13 compounds of Ru, Rh or Os without moments, to which it gave under 2.3 eV, HSE06's gap was always wider than the measured one, by 0.35 eV on average.", "Coordinates of k are in the reciprocal axes of the conventional cell.", "The remaining notes are on the crystal's structure and ground state.", "The gap in r²SCAN is typically 20 to 30% too narrow, by our tests."], "structure": {"cell": {"a": 6.374, "c": 8.041}, "sites": [["Cs", "2a", 0, 0, 0], ["Na", "2b", 0, 0, 0.5], ["Os", "2c", 0, 0.5, 0.25], ["O", "8g", 0.1153, 0.264, 0.3232]], "relaxed_in": "r²SCAN", "starting_structure": "a calculated one from the Alexandria database"}, "values": {"refractive_index_at_long_wavelengths": 1.75, "electronic_permittivity": 3.07, "refractive_index_at_589_nm": 1.83, "refractive_index_at_589_nm_by_polarisation": {"across c": 1.89, "along c": 1.68}, "birefringence_at_long_wavelengths": 0.191, "birefringence_at_589_nm": 0.213, "abbe_number": null, "onset_of_direct_absorption_at_1_per_μm_eV": 2.63, "onset_above_band_gap_eV": 0.08, "onset_of_direct_absorption_at_10_per_μm_eV": 2.71, "direct_absorption_at_589_nm_per_μm": 0, "efficiency_of_an_ideal_solar_cell_0.5_μm_thick_by_direct_absorption_percent": 6.2}, "ground_state": {"method": "r²SCAN", "program": "dft", "energy_above_hull_meV_per_atom": 87, "magnetic_order": "none"}, "notes_on_the_results": {"notes": ["Every transition is moved up by 1.12 eV, which makes the least direct gap 2.63 eV, as in HSE06. The band gap in HSE06 is 2.56 eV, and without phonons nothing is absorbed between the two.", "The transition across r²SCAN's least direct gap, at the zone-boundary point k = (0, 0, 1), is weak: its Kane energy 2|p|²/m is 0.04 eV, as a mean over polarisations (0.00 across c and 0.11 along c). The first transition at that point whose mean Kane energy is 1 eV or more lies 2.56 eV higher. But absorption is strong just above that gap, so the transition across the least direct gap doesn't describe the edge.", "The polarisations' onsets lie close together: their spread, from where one reaches 1 per μm to where all do, is 0.03 eV.", "Up to 10 eV, the mean ε₂, smoothed by 0.1 eV, has 7 peaks, of which the lowest in energy and the most prominent are 0.58 at 2.7 eV, 5.2 at 5.3 eV, 4.1 at 6.4 eV and 5.1 at 7.3 eV.", "The mean index rises by 0.1254 from 656 to 486 nm, for an Abbe number of 6.6, which doesn't count, since the crystal absorbs at or near those wavelengths.", "Sunlight (AM1.5G) offers 5.5 mA/cm² above the band gap of 2.56 eV, of which a film 500 nm thick on a mirror, with no reflection at its front, absorbs 3.0 by direct transitions. With only the radiative loss of a perfect absorber with that gap, a film's efficiency would be 6.2%."]}, "run_times": {"this_property": ["HSE06 single point with band energies (7 atoms, 108 k-points, bands at 3 k-points): 13 s on 16 vCPUs (Intel Xeon).", "r²SCAN single point with independent-particle optics (7 atoms, 108 k-points, 65 bands, k·p interpolation between the k-points): 26 s on 4 vCPUs (Intel Xeon).", "r²SCAN single point with independent-particle optics (7 atoms, 108 k-points, 1 k-point for the optics, 18 empty bands): 11 s on 4 vCPUs (Intel Xeon).", "Together these used 5.9 vCPU-minutes."]}}